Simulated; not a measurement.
{"step": "CCO* → C2* + O*", "covered_by": "O*, 14 in the cell, or 13.8 a nm²", "face": "Ru(0001)", "about": "Part of a network of reactions for the thermal atomic layer deposition of Ru on itself. The slab was cut from the crystal at rev-vdW-DF2's lattice (a = 2.711, c = 4.276 Å), and is 6.4 Å thick, with its lowest 50% of atoms held. In rev-vdW-DF2's tests of this slab with Cl, CO and an adatom, a finer k-mesh than the energies' moved an energy of adsorption by up to 0.01 eV (0.5%), a wider cell (where the site was the same) by 0.01 eV (0.6%), and more held layers by 0.07 eV (3.3%), where the percentages are of those energies' mean size.", "method": "Plane-wave PAW DFT in our DFT code. rev-vdW-DF2 made the structures and vibrations, from starts that learned potentials proposed, and r²SCAN+rVV10, optB88-vdW and RPBE are single points on those structures. optB88-vdW is close kin to rev-vdW-DF2, so their agreement shows little. RPBE has no dispersion, so it binds large fragments too weakly, to the slab and to each other. A star marks what is adsorbed. Energies are electronic, with no zero-point energy unless they say so. PET-MAD ran with D3 dispersion. The slab is Ru64, with its lowest 32 atoms held, in a cell of 1.02 nm² by 22.5 Å, with a dipole correction. Its k-mesh is 2×2 shifted for structures and 3×3 shifted for energies, which are extrapolated from a Gaussian smearing of 0.2 eV. Each energy had a search for lower electronic states. rev-vdW-DF2's also tested for a magnet, and the other methods have spin only where it found one. In a bond or a structure the slab's atoms are marked (s) and the layer's (l), and z is from the slab's highest atom under the layer alone. Atoms count as bonded within 1.22 times the sum of their covalent radii plus 0.1 Å, and hollows of different stacking aren't told apart. Wavenumbers are with the slab held still, so by the reduced mass the stretch of a bond to one of its atoms is too low, by up to about half where that atom is much the lighter. The layer is held still too, so the stretch of a heavy atom's bond to one of its light atoms can be several times too low. The layer's copies are spectators, and whatever the equation names is added to them. Every structure has that same count, which stay whole on the slab but are arranged anew, and its energy is taken against the layer alone, as its own search arranged it, which needn't be the lowest way. What is added can squeeze the spectators into the rest of a small cell, which can cost more than on a wide face at this coverage. Only a metal atom that is added, bare or in a complex, may bond to spectators, and not if one of its ligands is their like. Any other bond to one counts as another species, and so as another step. Whether such a layer would form, or last at a process's temperature, isn't tested here. Each reactant and product is at its lowest found, in a cell of its own with the whole layer.", "the_layer_alone_in_rev-vdW-DF2": {"copies_by_their_bonds": {"O to 3 Ru": 14}}, "search": "The learned potential PET-MAD began 18 scans and 40 guesses with the bonds half made, tried tops in 64 further arrangements of the spectators, and refined the lowest. DFT tried 1 of its lowest paths, and a lower one may exist. Moves between sites, of the spectators too, are taken to be faster than the step.", "known_errors": ["Against 15 barriers of small molecules on Ru, Rh, Ir and NiAl, derived from measurements (three are those of functionals that match molecular beams, one of them RPBE), the mean absolute error was 0.41 eV (46% of the mean size) in rev-vdW-DF2, 0.50 (55%) in r²SCAN+rVV10, 0.35 (39%) in optB88-vdW and 0.16 (18%) in RPBE. On average rev-vdW-DF2 put the 7 from the gas 0.56 eV (77%) too low, the 5 splittings on the surface 0.29 eV (31%) too low and the 3 recombinations 0.28 eV (22%) too high. In rev-vdW-DF2, 29 differences between them of over 0.2 eV (0.87 on average) were 58% off, and 86% had the right sign. So rev-vdW-DF2 missed our pass mark (0.2 eV and 25%, with differences under 50% off and 85% right in sign). RPBE met it. Trends between faces are barely tested. No measured case had a halogen, a precursor or a large ligand, or was on Mo or a silicide.", "No measured case had B, Si, P, a bare cluster or a C–C scission, and the error in an energy of formation grows with each atom.", "That check is of clean faces. Among spectators only two values were checked, water's binding among O on Ru and CO's barrier to burning among O on Rh (with 0.44 of a layer, against the measured 0.5), and the mean absolute error was 0.18 eV (20% of the mean size) in rev-vdW-DF2, 0.33 (37%) in r²SCAN+rVV10, 0.18 (21%) in optB88-vdW and 0.27 (30%) in RPBE. These are too few for a pass.", "A lower arrangement may exist. A fragment that is no step's reactant has seldom had such a start.", "Of 161 random states and tops on covered faces, a search twice as long from another seed found one lower by over 0.1 eV for 29 (18%), by 1.12 eV at most, and only a higher one for 25. It found one for 1 of the 2 that had none.", "In 14 random cases with no spin in the narrower cells, VASP's r²SCAN+rVV10 gave the saddles' heights over their two ends within 0.008 eV of this program's on average (1.0% of their mean size), and 0.04 eV at worst."], "outcome": "The top is a saddle that was converged on DFT's forces, with a negative curvature along its mode. DFT relaxations from its two sides gave the structures before and after it. Those could stop at 0.05 eV/Å, so either may be a shelf and no true minimum.", "top_above_the_reactants_eV": {"covered": {"rev-vdW-DF2": 4.44, "r²SCAN+rVV10": 4.52, "optB88-vdW": 4.47, "RPBE": 4.87, "range": "0.43 eV, 9% of their mean size (0.08 eV without RPBE)"}, "clean": {"rev-vdW-DF2": 1.95, "r²SCAN+rVV10": 1.96, "optB88-vdW": 2.05, "RPBE": 2.32}}, "top_above_the_products_eV": {"covered": {"rev-vdW-DF2": 0.76, "r²SCAN+rVV10": 0.98, "optB88-vdW": 0.76, "RPBE": 0.68, "range": "0.30 eV, 38% of their mean size (0.22 eV without RPBE)"}, "clean": {"rev-vdW-DF2": 2.1, "r²SCAN+rVV10": 2.34, "optB88-vdW": 2.11, "RPBE": 2.02}}, "reaction_energy_eV": {"covered": {"rev-vdW-DF2": 3.67, "r²SCAN+rVV10": 3.54, "optB88-vdW": 3.71, "RPBE": 4.19, "range": "0.65 eV, 17% of their mean size (0.17 eV without RPBE)", "signs": "agree"}, "clean": {"rev-vdW-DF2": -0.15, "r²SCAN+rVV10": -0.38, "optB88-vdW": -0.06, "RPBE": 0.3}}, "rise_of_the_top_from_the_clean_face_eV": {"rev-vdW-DF2": 4.2, "r²SCAN+rVV10": 4.23, "optB88-vdW": 4.15, "RPBE": 4.56, "range": "0.41 eV, 10% of their mean size (0.08 eV without RPBE)", "signs": "agree"}, "rates": {"about": "By transition-state theory, at kT/h over the highest in free energy of the top and the two sides, with no tunnelling, diffusion or count of equivalent paths. Where two fragments meet, a constant is per site, and is to be multiplied by both coverages. The adsorbate's atoms vibrate harmonically on a rigid slab, with imaginary modes and those under 50 cm⁻¹ raised to that, which understates the entropy of what is loosely bound. They leave out the layer's own vibrations and the entropy of its arrangements.", "°C": [200, 300, 400], "forward": {"rev-vdW-DF2_zero_point_change_to_the_top_eV": -0.1, "rev-vdW-DF2_prefactor_over_the_top_at_300_°C_per_s": "8.4e+11", "log10_rate_constant_per_s": {"rev-vdW-DF2": [-34.3, -26.2, -20.5], "r²SCAN+rVV10": [-35.1, -26.9, -21.1], "optB88-vdW": [-34.6, -26.5, -20.7], "RPBE": [-38.9, -30.0, -23.8], "range": [4.6, 3.8, 3.3], "range_without_RPBE": [0.8, 0.7, 0.6]}}, "backward": {"rev-vdW-DF2_zero_point_change_to_the_top_eV": -0.04, "rev-vdW-DF2_prefactor_over_the_top_at_300_°C_per_s": "7.0e+12", "log10_rate_constant_per_s": {"rev-vdW-DF2": [5.1, 6.5, 7.4], "r²SCAN+rVV10": [2.8, 4.6, 5.8], "optB88-vdW": [5.1, 6.5, 7.4], "RPBE": [6.0, 7.2, 8.1], "range": [3.2, 2.6, 2.3], "range_without_RPBE": [2.3, 1.9, 1.6]}}}, "in_rev-vdW-DF2": {"apart": {"CCO*": "C to 3 Ru", "C2*": "C to 3 Ru; C to 1 Ru", "O*": "O to 3 Ru"}, "along_the_path": {"before": {"eV_against_the_top_on_the_structures_mesh": -4.43, "parting_C2–O3_Å": 1.15, "bonded": "C to 3 Ru"}, "top": {"eV_against_the_top_on_the_structures_mesh": 0.0, "parting_C2–O3_Å": 1.85, "bonded": "C to 3 Ru; C to 1 Ru; O to 3 Ru"}, "after": {"eV_against_the_top_on_the_structures_mesh": -0.57, "parting_C2–O3_Å": 3.09, "bonded": "C to 3 Ru; O to 3 Ru"}}, "at_the_top": {"bonds_to_the_slab_Å": {"C1–Ru(s)": [2.03, 2.03, 2.05], "C2–Ru(s)": [2.45], "O3–Ru(s)": [2.03, 2.04, 2.27]}, "own_bonds_Å": {"C1–C2": 1.36}, "bader_charge_e": -0.97, "bader_charges_e": {"C1": -0.48, "C2": 0.19, "O3": -0.68}, "work_function_eV": {"the_layer_alone": 6.62, "with_it": 6.67}, "wavenumbers_cm-1": "476i 217 275 407 434 497 509 562 1296", "to_the_nearest_spectators_Å": ["C2–O(l) 2.49", "C1–O(l) 2.70", "C1–O(l) 2.72"], "structure_Å": "C1 0.00 0.00 1.27; C2 -0.86 -0.24 2.29; O3 -2.48 0.01 1.43; Ru(s) -1.34 -0.83 -0.03; Ru(s) 1.40 -0.80 0.05; Ru(s) 0.05 1.55 -0.03; Ru(s) -2.63 1.49 0.03; Ru(s) -4.00 -0.80 -0.05; O(l) -1.32 -2.42 1.17; O(l) -1.30 2.36 1.19; O(l) 1.41 2.33 1.20"}}, "run_times": ["a search for a fragment's layers with the learned potential PET-MAD (82 atoms): 707 s on 16 vCPUs (AMD EPYC).", "anneals by molecular dynamics, and relaxations with a learned potential, and not DFT (78 atoms): 85 s on one shared H100.", "relaxations with a learned potential, and not DFT (78 atoms): 1 s on one shared H100.", "rev-vdW-DF2 relaxation of a slab in our DFT code, 3 runs (78 atoms): 42 to 45 s each on 16 vCPUs (AMD EPYC).", "rev-vdW-DF2 single point on a slab in our DFT code, with a search for lower electronic states, 3 runs (78 to 81 atoms): 23 to 284 s each on 16 vCPUs (AMD EPYC).", "a search for a fragment's poses with the learned potential PET-MAD (67 atoms): 90 s on 16 vCPUs (AMD EPYC).", "a search for a step's saddles with the learned potential PET-MAD, 2 runs (67 to 81 atoms): 483 to 794 s each on 16 vCPUs (AMD EPYC, Intel Xeon).", "a search for a fragment's poses among spectators with the learned potential PET-MAD (81 atoms): 307 s on 16 vCPUs (AMD EPYC).", "rev-vdW-DF2 search for a saddle and its ends in our DFT code, with the learned potential PET-MAD choosing the steps (81 atoms): 642 s on 16 vCPUs (Intel Xeon).", "r²SCAN+rVV10 single point on a slab in our DFT code, with a search for lower electronic states, 2 runs (78 to 81 atoms): 111 to 730 s each on 16 vCPUs (AMD EPYC, Intel Xeon).", "optB88-vdW single point on a slab in our DFT code, with a search for lower electronic states, 2 runs (78 to 81 atoms): 42 to 106 s each on 16 vCPUs (AMD EPYC, Intel Xeon).", "RPBE single point on a slab in our DFT code, with a search for lower electronic states, 2 runs (78 to 81 atoms): 42 to 44 s each on 16 vCPUs (AMD EPYC).", "rev-vdW-DF2 force constants of an adsorbate by finite differences in our DFT code (81 atoms): 299 s on 16 vCPUs (AMD EPYC)."]}